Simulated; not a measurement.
{"formula": "Ti3TaC4", "space_group": "Cmmm", "property": "shifts of the vibrations at Γ with pressure", "method": {"name": "harmonic modes at Γ, from force constants by perturbation theory in r²SCAN, in cells with 2% less and more volume, with the shape and atoms relaxed", "program": "The DFT code, with our own scripts for the modes and their slopes", "known_error": "In our only test on a metal, Sb, the slope was nearly twice the measured one, while in 14 insulators without moments, half of 62 measured slopes, all under 10 cm⁻¹ per GPa, were met within 0.4."}, "notes": ["A Grüneisen parameter is −d ln ν/d ln V, and a slope is that times the frequency over the bulk modulus, both at zero pressure and 0 K.", "In our tests on 20 non-magnetic metals in r²SCAN, 1.5 times the k-points along each axis changed the highest line's Grüneisen parameter by 3% or less in 18, and by 10 and 14% in the other two.", "In our tests, two codes' Grüneisen parameters differed by up to 0.15 for lines above 170 cm⁻¹, and mostly by up to 0.4 for those from 90 to 150, and none under 90 was compared.", "The k-points can move a metal's low modes far: in our tests a denser mesh raised one by half in one metal, and made a large imaginary one real in another.", "The values leave out spin–orbit coupling."], "caution": "Some of these results are doubtful; see the notes after them.", "structure": {"cell": {"a": 6.172, "b": 8.722, "c": 3.09}, "sites": [["Ti", "2a", 0, 0, 0], ["Ti", "4f", 0.25, 0.25, 0.5], ["Ta", "2b", 0.5, 0, 0], ["C", "4h", 0.2478, 0, 0.5], ["C", "4i", 0, 0.249, 0]], "relaxed_in": "r²SCAN", "starting_structure": "a calculated one from the Alexandria database"}, "values": {"highest_mode_slope_cm-1_per_GPa": 3.2, "highest_mode_gruneisen_parameter": 1.16, "least_gruneisen_parameter_of_modes_from_50_cm-1": 1.09, "modes": [{"frequency_cm-1": 177, "symmetry": "B1u", "allowed_in": "infrared", "gruneisen_parameter": 2.37, "slope_cm-1_per_GPa": 1.5, "kinetic_energy_and_motion": "Ti 48%, Ta 48%"}, {"frequency_cm-1": 186, "symmetry": "B2u", "allowed_in": "infrared", "gruneisen_parameter": 2.5, "slope_cm-1_per_GPa": 1.6, "kinetic_energy_and_motion": "Ti 58%, Ta 38%"}, {"frequency_cm-1": 203, "symmetry": "B3u", "allowed_in": "infrared", "gruneisen_parameter": 1.96, "slope_cm-1_per_GPa": 1.4, "kinetic_energy_and_motion": "Ti 60%, Ta 36%"}, {"frequency_cm-1": 239, "symmetry": "Au", "allowed_in": "neither Raman nor infrared", "gruneisen_parameter": 2.39, "slope_cm-1_per_GPa": 2.0, "kinetic_energy_and_motion": "Ti 100%"}, {"frequency_cm-1": 281, "symmetry": "B1u", "allowed_in": "infrared", "gruneisen_parameter": 1.67, "slope_cm-1_per_GPa": 1.7, "kinetic_energy_and_motion": "Ti 97%"}, {"frequency_cm-1": 286, "symmetry": "B3u", "allowed_in": "infrared", "gruneisen_parameter": 1.86, "slope_cm-1_per_GPa": 1.9, "kinetic_energy_and_motion": "Ti 97%"}, {"frequency_cm-1": 321, "symmetry": "B2u", "allowed_in": "infrared", "gruneisen_parameter": 2.14, "slope_cm-1_per_GPa": 2.5, "kinetic_energy_and_motion": "Ti 91%"}, {"frequency_cm-1": 408, "symmetry": "B3u", "allowed_in": "infrared", "gruneisen_parameter": 1.36, "slope_cm-1_per_GPa": 2.0, "kinetic_energy_and_motion": "Ti 87%"}, {"frequency_cm-1": 422, "symmetry": "B2u", "allowed_in": "infrared", "gruneisen_parameter": 1.35, "slope_cm-1_per_GPa": 2.0, "kinetic_energy_and_motion": "Ti 95%"}, {"frequency_cm-1": 524, "symmetry": "B3u", "allowed_in": "infrared", "gruneisen_parameter": 1.67, "slope_cm-1_per_GPa": 3.1, "kinetic_energy_and_motion": "C 88%; stretches Ti–C"}, {"frequency_cm-1": 524, "symmetry": "B1u", "allowed_in": "infrared", "gruneisen_parameter": 1.69, "slope_cm-1_per_GPa": 3.2, "kinetic_energy_and_motion": "C 90%; stretches Ti–C"}, {"frequency_cm-1": 544, "symmetry": "B2u", "allowed_in": "infrared", "gruneisen_parameter": 1.81, "slope_cm-1_per_GPa": 3.5, "kinetic_energy_and_motion": "C 83%, Ti 16%; stretches Ti–C"}, {"frequency_cm-1": 566, "symmetry": "B3g", "allowed_in": "Raman", "gruneisen_parameter": 1.39, "slope_cm-1_per_GPa": 2.8, "kinetic_energy_and_motion": "C 100%; stretches Ti–C"}, {"frequency_cm-1": 567, "symmetry": "B1g", "allowed_in": "Raman", "gruneisen_parameter": 1.38, "slope_cm-1_per_GPa": 2.8, "kinetic_energy_and_motion": "C 100%; stretches Ti–C"}, {"frequency_cm-1": 575, "symmetry": "B1u", "allowed_in": "infrared", "gruneisen_parameter": 1.73, "slope_cm-1_per_GPa": 3.5, "kinetic_energy_and_motion": "C 93%"}, {"frequency_cm-1": 576, "symmetry": "B3u", "allowed_in": "infrared", "gruneisen_parameter": 1.73, "slope_cm-1_per_GPa": 3.5, "kinetic_energy_and_motion": "C 93%"}, {"frequency_cm-1": 613, "symmetry": "B2u", "allowed_in": "infrared", "gruneisen_parameter": 1.31, "slope_cm-1_per_GPa": 2.9, "kinetic_energy_and_motion": "C 98%"}, {"frequency_cm-1": 629, "symmetry": "Ag", "allowed_in": "Raman", "gruneisen_parameter": 1.49, "slope_cm-1_per_GPa": 3.3, "kinetic_energy_and_motion": "C 100%; stretches Ta–C and Ti–C"}, {"frequency_cm-1": 630, "symmetry": "B2g", "allowed_in": "Raman", "gruneisen_parameter": 1.45, "slope_cm-1_per_GPa": 3.2, "kinetic_energy_and_motion": "C 100%; stretches Ta–C and Ti–C"}, {"frequency_cm-1": 717, "symmetry": "B1g", "allowed_in": "Raman", "gruneisen_parameter": 1.09, "slope_cm-1_per_GPa": 2.8, "kinetic_energy_and_motion": "C 100%; stretches Ti–C"}, {"frequency_cm-1": 774, "symmetry": "Ag", "allowed_in": "Raman", "gruneisen_parameter": 1.16, "slope_cm-1_per_GPa": 3.2, "kinetic_energy_and_motion": "C 100%; stretches Ta–C and Ti–C"}], "bulk_modulus_GPa": 281, "percent_change_of_axes_for_1_percent_of_volume": {"a": 0.33, "b": 0.34, "c": 0.33}}, "ground_state": {"method": "r²SCAN", "program": "dft", "energy_above_hull_meV_per_atom": 3, "magnetic_order": "none"}, "notes_on_the_results": {"notes": ["If it's really a metal, free electrons largely hide the infrared lines.", "A separate calculation of its harmonic spectrum, by frozen waves, found no imaginary mode at its own wavevectors."]}, "run_times": {"this_property": ["r²SCAN relaxation in a fixed cell, 6 runs (8 atoms, 1,024 k-points): from 6 s (1 step) to 17 s (3 steps) on 16 vCPUs (AMD EPYC), summing to 65 s.", "r²SCAN DFPT Γ-point phonons with their ground state, 3 runs (8 atoms, 1,024 k-points): 5.5 to 6.4 min each on 16 vCPUs (AMD EPYC), summing to 17 min.", "Together these used 4.9 vCPU-hours."]}}